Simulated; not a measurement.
{"formula": "ZrNbNiP", "space_group": "P2_1/m", "property": "electric field gradients and quadrupole couplings", "method": {"name": "r²SCAN", "program": "our DFT code", "known_error": "In our tests on 74 crystals, 83 quadrupole couplings of various elements lay typically 10% from the measured ones, and within 25% four times in five, though small ones can be far off."}, "notes": ["The gradients are for atoms at rest. Vzz is the tensor's principal value of largest size. A coupling is the size of eQVzz/h, for the isotope's tabulated quadrupole moment Q (Stone, IAEA, INDC(NDS)-0833, 2021).", "The gradient at Ni is less sure than the known error says. In our repeats of gradients over 0.3 × 10²¹ V/m² that passed our other checks, our DFT code's and VASP's sizes differed by over a quarter at 17 of 48 sites of Ni and 12 of 44 of Ir, against 4% of all others."], "caution": "Some of these results are doubtful; see the notes after them.", "values": {"sites": {"Zr": {"Vzz_1e21_V_per_m2": -3.08, "asymmetry": 0.8, "isotope": "91Zr", "quadrupole_coupling_size_MHz": 13.1, "highest_NQR_line_MHz": 3.58}, "Nb": {"Vzz_1e21_V_per_m2": -1.66, "asymmetry": 1.0, "isotope": "93Nb", "quadrupole_coupling_size_MHz": 12.8, "highest_NQR_line_MHz": 1.95}, "Ni": {"Vzz_1e21_V_per_m2": -2.7, "asymmetry": 0.13, "isotope": "61Ni", "quadrupole_coupling_size_MHz": 10.6, "highest_NQR_line_MHz": 5.3}, "P": {"Vzz_1e21_V_per_m2": 1.02, "asymmetry": 0.01}}}, "structure": {"cell": {"a": 5.073, "b": 3.582, "c": 7.282, "beta": 110.26}, "sites": [["Zr", "2e", 0.2074, 0.25, 0.4264], ["Nb", "2e", 0.1959, 0.25, 0.9314], ["Ni", "2e", 0.6416, 0.25, 0.2755], ["P", "2e", 0.6428, 0.25, 0.7965]], "relaxed_in": "r²SCAN", "starting_structure": "a calculated one from the Open Quantum Materials Database"}, "ground_state": {"method": "r²SCAN", "program": "our DFT code", "energy_above_hull_meV_per_atom": 58, "magnetic_order": "none"}, "notes_on_the_results": {"notes": ["By Löwdin's projections, Nb's d orbitals hold 4.41 electrons, and dxy + dx²−y² − (dxz + dyz)/2 − dz² is −0.03, with z along the axis of Vzz. These counts move charge from anions to cations, so they compare only between sites with like neighbours, and to about 0.03 electron. A positive imbalance makes Vzz more positive, but uneven p orbitals, which aren't counted, often outweigh it.", "At Zr, Ni and P, a coarser mesh of k-points may change the gradient by up to a quarter, or by 0.04 × 10²¹ V/m² where it is small.", "Where the asymmetry is near 1, Vzz's sign and axis say little."]}, "run_times": {"this_property": ["Our DFT code, r²SCAN single point with electric field gradients, 2 runs (8 atoms): 11 s (1,500 k-points) and 31 s (3,240 k-points) on 16 vCPUs (AMD EPYC).", "Our DFT code, r²SCAN single point (8 atoms, 756 k-points): 23 s on 16 vCPUs (Intel Xeon).", "Together these used 17 vCPU-minutes."]}}